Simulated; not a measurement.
{"formula": "ZnMnP2O7", "space_group": "P-1", "property": "magnetic ground state among collinear orders", "method": {"name": "r²SCAN+U (U = 1.7 eV on Mn)", "program": "dft", "known_error": "On oxides and halides with a U in our tests, it told rightly whether a magnet has a net moment or is an antiferromagnet in 158 of 184, missed measured ordered moments by 0.3 μB on average, and gave an order to 10 of 11 that really have none. Its competing phases and elements may have used any of our builds. Put on one zero, their energies agreed within 0.13 meV per atom in nine of ten, but about one magnetic run in fifty ended in another state."}, "notes": ["The moments are spins alone, and a site's is that within a sphere whose radius is about 0.4 of its atom's shortest bond.", "In our tests on oxides of divalent Mn or Ni, the gap in r²SCAN with a U was mostly too narrow, by up to 1.8 eV."], "caution": "Some of these results are doubtful; see the notes after them.", "values": {"magnetic_order": "antiferromagnetic", "kind_of_order_is_decided_in_this_method": true, "net_moment_μB_per_formula_unit": 0.0, "site_moments_μB": {"Mn": [4.11, -4.11]}, "list_of_orders": [{"order": "the ground state's order (spins opposed in all of the Mn–Mn pairs at 3.42 Å, none at 5.29 Å, none at 5.44 Å and none at 5.47 Å)", "energy_meV_per_magnetic_atom": -2.1}, {"order": "spins opposed in all of the Mn–Mn pairs at 3.42 Å, none at 5.29 Å, all at 5.44 Å and all at 5.47 Å", "energy_meV_per_magnetic_atom": -2.1}, {"order": "spins opposed in all of the Mn–Mn pairs at 3.42 Å, all at 5.29 Å, none at 5.44 Å and all at 5.47 Å", "energy_meV_per_magnetic_atom": -1.7}, {"order": "spins opposed in all of the Mn–Mn pairs at 3.42 Å, none at 5.29 Å, all at 5.44 Å and none at 5.47 Å", "energy_meV_per_magnetic_atom": -1.6}, {"order": "parallel spins", "energy_meV_per_magnetic_atom": 0}]}, "structure": {"cell": {"a": 6.242, "b": 6.696, "c": 7.006, "alpha": 77.03, "beta": 63.78, "gamma": 79.82}, "sites": [["Zn", "2i", 0.1932, 0.1684, 0.3812], ["Mn", "2i", 0.3991, 0.3068, 0.7152], ["P", "2i", 0.1424, 0.6323, 0.1952], ["P", "2i", 0.2645, 0.823, 0.7425], ["O", "2i", 0.0897, 0.7547, 0.9886], ["O", "2i", 0.095, 0.931, 0.6392], ["O", "2i", 0.1103, 0.3431, 0.6235], ["O", "2i", 0.2217, 0.4118, 0.1556], ["O", "2i", 0.3176, 0.7469, 0.2109], ["O", "2i", 0.4012, 0.6335, 0.6451], ["O", "2i", 0.4414, 0.9636, 0.7292]], "relaxed_in": "r²SCAN+U (U = 1.7 eV on Mn)", "starting_structure": "a calculated one from the Materials Project"}, "ground_state": {"method": "r²SCAN+U", "program": "dft", "energy_above_hull_meV_per_atom": 30}, "notes_on_the_results": {"notes": ["By their coarse meshes of k-points, the list's energies can be several meV off.", "The crystal lies 30 meV per atom above another structure of this formula, one from the Materials Project in space group P2_1/c.", "Spins are opposed in all of the Mn–Mn pairs at 3.42 Å. The spins form alternating (1 −1 2) layers, 2.7 Å apart.", "This is the lowest state found from 16 collinear starts. The list's distances and energies, per Mn, are from rougher runs with fewer k-points, on the structure relaxed from parallel spins. With the full k-points, and relaxed only where that promised a gain, this state lies 2.1 meV per Mn below parallel spins. Relaxing this order promised next to no gain, so its structure is the one to which the parallel start relaxed. The list leaves out further states, from −1.6 up."]}}